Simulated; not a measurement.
{"formula": "NiMn2Se5", "space_group": "Cmcm", "property": "relaxed structure and formation energy", "method": {"name": "r²SCAN+rVV10", "program": "dft", "known_error": "On layered crystals in our tests, it missed measured formation enthalpies by 0.08 eV per atom and volumes by 1.9% on average. Its competing phases and elements may have used any of our builds. Put on one zero, their energies agreed within 0.13 meV per atom in nine of ten, but about one magnetic run in fifty ended in another state."}, "notes": ["A learned potential took the relaxation's first steps, and DFT finished it. No distortion of lower symmetry was looked for, except any that an order of spins or orbitals brings, so the crystal may be unstable against one.", "The hull is built from a list of measured and predicted phases of these elements, in the same method. Most of those were relaxed by a learned potential and then loosely by DFT, which in a few left the potential's cell as it was.", "In our tests the cohesive energies of 22 transition metals missed by 0.4 eV per atom on average, and a compound carries its elements' errors in proportion.", "The states at the Fermi level are averaged over about 0.1 eV.", "A label such as Se1 counts that element's sites, in the structure's order.", "Our list of phases has no other structure of this formula, so none was compared.", "Without a U, r²SCAN+rVV10 can turn an insulating sulfide or selenide with moments into a metal, as r²SCAN did GaV₄S₈ in our tests, though most such metals had no gap in HSE06 either.", "r²SCAN+rVV10 can give a metal moments that are too large, or that the real one lacks, and can choose the wrong order."], "caution": "Some of these results are doubtful; see the notes after them.", "structure": {"cell": {"a": 3.517, "b": 12.246, "c": 15.463}, "sites": [["Ni", "4c", 0, 0.195, 0.25], ["Mn", "8f", 0, 0.2822, 0.5996], ["Se", "4c", 0, 0.8174, 0.25], ["Se", "8f", 0, 0.083, 0.1341], ["Se", "8f", 0, 0.3486, 0.0526]], "relaxed_in": "r²SCAN+rVV10", "before_relaxation": {"source": "a calculated one from the Open Quantum Materials Database", "space_group": "Cmcm", "cell": {"a": 3.441, "b": 13.015, "c": 15.152}, "sites": [["Ni", "4c", 0, 0.2009, 0.25], ["Mn", "8f", 0, 0.2789, 0.6031], ["Se", "4c", 0, 0.8208, 0.25], ["Se", "8f", 0, 0.091, 0.1341], ["Se", "8f", 0, 0.3444, 0.051]]}}, "values": {"formation_energy_eV_per_atom": -0.534, "energy_above_hull_meV_per_atom": 85, "cohesive_energy_eV_per_atom": 3.7, "band_gap_eV": 0.0, "states_at_fermi_level_per_eV_per_atom": 0.31, "unenhanced_sommerfeld_coefficient_mJ_per_K2_per_mol_of_atoms": 0.72, "density_g_per_cm3": 5.62, "volume_Å3_per_atom": 20.81, "magnetic_order": "antiferromagnetic", "kind_of_order_is_decided_in_this_method": false, "net_moment_μB_per_formula_unit": 0.0, "dimensions_of_bonding": 2, "is_polar": false, "nearest_neighbours_Å": {"Ni–Se": 2.26, "Mn–Se": 2.47}, "neighbours": {"Ni": "4 Se (2 at 2.26 and 2 at 2.31 Å) and 4 Mn at 2.93 Å [NiSe₄ tetrahedron, angles 99 to 113°]", "Mn": "6 Se (2 at 2.47, 3 at 2.49 and 1 at 2.63 Å) and 2 Ni at 2.93 Å [MnSe₆ octahedron, angles 86 to 97°]", "Se1": "2 Ni at 2.31 Å (99° apart) and 2 Mn at 2.63 Å", "Se2": "1 Ni at 2.26 Å and 2 Mn at 2.47 Å", "Se3": "3 Mn at 2.49 Å"}, "shortest_distances_of_other_pairs_Å": {"Ni–Ni": 3.52, "Mn–Mn": 3.52}, "lowest_mixture_of_other_formulas": [{"formula": "MnSe2", "space_group": "P-3m1", "share_of_atoms": 0.375, "formation_energy_eV_per_atom": -0.685, "structure_is_by_analogy": true}, {"formula": "NiSe2", "space_group": "Pa-3", "share_of_atoms": 0.375, "formation_energy_eV_per_atom": -0.346, "structure_is_from": "the Materials Project"}, {"formula": "MnSe", "space_group": "P6_3/mmc", "share_of_atoms": 0.25, "formation_energy_eV_per_atom": -0.93, "structure_is_from": "the Materials Project"}], "energy_above_that_mixture_meV_per_atom": 85}, "notes_on_the_results": {"notes": ["Through its 4 Se, Ni shares edges with 4 Mn, and corners with 2 Ni (Ni–Se–Ni 99°). Through its 6 Se, Mn shares edges with 2 Ni and 4 Mn, and a corner with 1 Mn (Mn–Se–Mn 125°).", "The strongest bonds, judged by their lengths, form layers, and the shortest contact between those is Se–Se at 3.59 Å.", "The formation energy is relative to ferromagnetic fcc Ni, antiferromagnetic δ-Mn (lower in r²SCAN+rVV10 than its usual form) and trigonal Se.", "The MnSe₂ in the mixture lies 50 meV per atom below a measured form, which is in space group Pa-3 (COD 1010097).", "The magnetic order is undecided, since the lowest states are too close to rank with confidence."]}, "run_times": {"relaxation_and_ground_state": ["The learned potential PET-OMat, first guess at the structure, which DFT may not use (16 atoms): 10 s on 4 vCPUs (AMD EPYC).", "r²SCAN+rVV10 single point (16 atoms, 40 k-points, spin-polarised): 3.2 min on 4 vCPUs (Intel Xeon).", "r²SCAN+rVV10 relaxation, 3 runs (spin-polarised): from 48 s (16 atoms, 225 k-points, 8 steps) to 2.0 min (32 atoms, 162 k-points, 5 steps) on 16 vCPUs, summing to 3.8 min.", "r²SCAN+rVV10 single point, 21 runs (spin-polarised, light settings): from 18 s (16 atoms, 160 k-points) to 5.1 min (64 atoms, 40 k-points) on 16 vCPUs, summing to 20 min.", "r²SCAN+rVV10 single point with band energies (32 atoms, 162 k-points, bands at 97 k-points, spin-polarised): 2.2 min on 16 vCPUs (Intel Xeon).", "Together these used 7.3 vCPU-hours."]}}